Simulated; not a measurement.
{"formula": "SnWO4", "space_group": "P2_13", "property": "Raman spectrum", "method": {"name": "harmonic modes at Γ, from force constants, Born charges and Raman tensors by perturbation theory in r²SCAN, with Placzek's formula for a powder's areas at 532 nm and 300 K, off resonance", "program": "The DFT code, with our own scripts for the modes, their symmetries and their areas", "known_error": "In our tests on 40 insulators, half of 110 measured Raman lines were met within 1.4%, and nine in ten within 7%; the line of largest area was the one that is measured strongest in 8 of 10 crystals (whose spectra we took from memory), and no efficiency was set against a measured one."}, "notes": ["Strongest means of largest area. Widths aren't calculated, and a narrow line may stand taller.", "Only a few kinds of bond are examined in naming a mode's motion, so it may also stretch others.", "Polar modes are given at their transverse frequencies, with only the Raman area that is scattered within about 15 cm⁻¹ of those. Their longitudinal and oblique waves scatter at other frequencies, and are left out of the lines, the total and the shares.", "Stability away from Γ wasn't calculated.", "The values leave out spin–orbit coupling.", "The remaining notes are on the crystal's structure and ground state.", "A real form can lie above another if it is made at high pressure or temperature. DFT can also misrank two forms, as r²SCAN puts rutile above anatase, and hcp Co above bcc.", "In a wide-gap oxide of Ti, V, Nb, Ta, Mo or W, the gap in r²SCAN is typically 0 to 15% below the measured edge of absorption, by our tests.", "With spin–orbit coupling a gap in r²SCAN is usually too narrow, so it needn't be nearer the real one than the gap without."], "caution": "Some of these results are doubtful; see the notes after them.", "values": {"lines_allowed_by_symmetry": 29, "strongest_line_cm-1": 116, "strongest_line_percent_of_area": 26, "strongest_line_efficiency_1e-9_per_cm_per_sr": 490, "total_efficiency_1e-9_per_cm_per_sr": 1900, "lines": [{"frequency_cm-1": 49, "symmetry": "T", "area_percent_of_strongest": null, "kinetic_energy_and_motion": "O 48%, W 31%, Sn 21%"}, {"frequency_cm-1": 51, "symmetry": "T", "area_percent_of_strongest": "<1", "kinetic_energy_and_motion": "O 68%, W 17%; turns WO₄ groups"}, {"frequency_cm-1": 56, "symmetry": "E", "area_percent_of_strongest": 24, "kinetic_energy_and_motion": "Sn 43%, W 42%, O 16%"}, {"frequency_cm-1": 59, "symmetry": "A", "area_percent_of_strongest": 1, "kinetic_energy_and_motion": "W 69%, O 22%; shifts WO₄ groups"}, {"frequency_cm-1": 62, "symmetry": "T", "area_percent_of_strongest": 13, "kinetic_energy_and_motion": "W 45%, O 37%, Sn 18%"}, {"frequency_cm-1": 86, "symmetry": "T", "area_percent_of_strongest": 4, "kinetic_energy_and_motion": "Sn 55%, W 27%, O 17%"}, {"frequency_cm-1": 116, "symmetry": "E", "area_percent_of_strongest": 100, "kinetic_energy_and_motion": "Sn 54%, W 26%, O 20%"}, {"frequency_cm-1": 130, "symmetry": "T", "area_percent_of_strongest": "<1", "kinetic_energy_and_motion": "Sn 37%, O 33%, W 31%"}, {"frequency_cm-1": 149, "symmetry": "T", "area_percent_of_strongest": "<1", "kinetic_energy_and_motion": "O 45%, Sn 45%"}, {"frequency_cm-1": 153, "symmetry": "A", "area_percent_of_strongest": 8, "kinetic_energy_and_motion": "Sn 90%"}, {"frequency_cm-1": 165, "symmetry": "T", "area_percent_of_strongest": 4, "kinetic_energy_and_motion": "Sn 58%, O 29%"}, {"frequency_cm-1": 168, "symmetry": "E", "area_percent_of_strongest": 6, "kinetic_energy_and_motion": "O 92%; turns WO₄ groups"}, {"frequency_cm-1": 186, "symmetry": "T", "area_percent_of_strongest": "<1", "kinetic_energy_and_motion": "O 85%; turns WO₄ groups"}, {"frequency_cm-1": 222, "symmetry": "A", "area_percent_of_strongest": 7, "kinetic_energy_and_motion": "O 94%; turns WO₄ groups"}, {"frequency_cm-1": 265, "symmetry": "A", "area_percent_of_strongest": 6, "kinetic_energy_and_motion": "O 91%; bends WO₄ groups"}, {"frequency_cm-1": 269, "symmetry": "T", "area_percent_of_strongest": "<1", "kinetic_energy_and_motion": "O 90%; bends WO₄ groups"}, {"frequency_cm-1": 274, "symmetry": "E", "area_percent_of_strongest": 10, "kinetic_energy_and_motion": "O 93%; bends WO₄ groups"}, {"frequency_cm-1": 311, "symmetry": "T", "area_percent_of_strongest": "<1", "kinetic_energy_and_motion": "O 91%; bends WO₄ groups"}, {"frequency_cm-1": 317, "symmetry": "E", "area_percent_of_strongest": 42, "kinetic_energy_and_motion": "O 91%; bends WO₄ groups"}, {"frequency_cm-1": 323, "symmetry": "T", "area_percent_of_strongest": 33, "kinetic_energy_and_motion": "O 97%; bends WO₄ groups"}, {"frequency_cm-1": 336, "symmetry": "T", "area_percent_of_strongest": "<1", "kinetic_energy_and_motion": "O 85%; bends WO₄ groups"}, {"frequency_cm-1": 336, "symmetry": "T", "area_percent_of_strongest": 4, "kinetic_energy_and_motion": "O 92%; bends WO₄ groups"}, {"frequency_cm-1": 797, "symmetry": "E", "area_percent_of_strongest": 9, "kinetic_energy_and_motion": "O 88%; stretches W–O antisymmetrically"}, {"frequency_cm-1": 802, "symmetry": "T", "area_percent_of_strongest": 2, "kinetic_energy_and_motion": "O 88%; stretches W–O antisymmetrically"}, {"frequency_cm-1": 818, "symmetry": "A", "area_percent_of_strongest": 10, "kinetic_energy_and_motion": "O 88%; stretches W–O antisymmetrically"}, {"frequency_cm-1": 819, "symmetry": "T", "area_percent_of_strongest": 3, "kinetic_energy_and_motion": "O 88%; stretches W–O antisymmetrically"}, {"frequency_cm-1": 861, "symmetry": "T", "area_percent_of_strongest": "<1", "kinetic_energy_and_motion": "O 90%; stretches W–O antisymmetrically"}, {"frequency_cm-1": 969, "symmetry": "T", "area_percent_of_strongest": "<1", "kinetic_energy_and_motion": "O 100%; stretches W–O symmetrically"}, {"frequency_cm-1": 972, "symmetry": "A", "area_percent_of_strongest": 96, "kinetic_energy_and_motion": "O 100%; stretches W–O symmetrically"}], "optical_modes_by_where_symmetry_allows_them": {"Raman": "6A + 6E", "Raman and infrared": "17T"}, "mean_electronic_permittivity": 4.01}, "structure": {"cell": {"a": 7.361}, "sites": [["Sn", "4a", 0.3374, 0.3374, 0.3374], ["W", "4a", 0.6637, 0.6637, 0.6637], ["O", "4a", 0.8017, 0.8017, 0.8017], ["O", "12b", 0.0495, 0.3648, 0.2754]], "relaxed_in": "r²SCAN", "starting_structure": "a calculated one from the Open Quantum Materials Database"}, "ground_state": {"method": "r²SCAN", "program": "dft", "energy_above_hull_meV_per_atom": 28, "magnetic_order": "none"}, "notes_on_the_results": {"notes": ["Its lines under 50 cm⁻¹ aren't counted among the strongest, in the shares or in the efficiencies. They lie close to the laser's own line, and their areas go nearly as the inverse square of an unsure frequency. As calculated, and in percent of the strongest line above 50 cm⁻¹, the area is under 1 at 49 cm⁻¹.", "The line at 972 cm⁻¹ is 96% as strong as the strongest, so a small error could make them change places.", "For the three strongest lines above 50 cm⁻¹, the sites with at least 15% of the kinetic energy are: Sn (54%) and W (26%) in the E line at 116 cm⁻¹; O2 (70%) and O1 (30%) in the A line at 972 cm⁻¹; O2 (46%) and O1 (45%) in the E line at 317 cm⁻¹. An element's sites are numbered in the structure's order.", "The remaining notes are on the crystal's structure and ground state.", "Another structure of this formula, a measured one (COD 9007595) in space group Pnna, lies 26 meV per atom below the crystal."]}, "run_times": {"this_property": ["r²SCAN DFPT Γ-point phonons, permittivity and Born charges with their ground state (24 atoms, 3×3×3 k-mesh, further k-points of its own for the field's response): 54 s on 16 vCPUs (AMD EPYC).", "r²SCAN DFPT Raman tensors and χ⁽²⁾ with their ground state (24 atoms, 3×3×3 k-mesh, further k-points of its own for the field's response): 82 s on 16 vCPUs (AMD EPYC).", "Together these used 36 vCPU-minutes."]}}